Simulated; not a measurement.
{"formula": "Hf3Fe2Ga6", "space_group": "Pmmn", "property": "Bader charges", "method": {"name": "r²SCAN, with Bader's analysis of the density", "program": "our DFT code", "known_error": "In our tests on over 100 crystals, our DFT code's and VASP's mean charges of an element differed by 0.01 e in the median, and by about 0.3 e at most, in perchlorates, where our DFT code's match a calculation with all the electrons."}, "notes": ["Sites are numbered by element in the order of the structure's list, and are given only where an element's atoms differ by 0.05 e or more.", "A Bader charge is not an oxidation state: in a salt it's usually smaller, and in an alloy it also counts how the atoms share the space.", "Our own script averages the atoms' charges, and gives any maximum of the density on a bond between two like atoms of a non-metal or metalloid to those atoms.", "Electrons between the atoms, as in an electride, count as an atom's unless the density has a maximum there.", "The values leave out spin–orbit coupling.", "The remaining notes are on the crystal's structure and ground state.", "r²SCAN puts the magnetic metals Cr, Fe and Co too low in energy beside many of their compounds, so one that has been made can seem unstable, most of all where that element is among its competing phases.", "r²SCAN can give a metal moments that are too large, or that the real one lacks, and can choose the wrong order."], "caution": "The crystal's structure or ground state is in some doubt; see the notes after the results.", "structure": {"origin_choice": 2, "cell": {"a": 5.298, "b": 8.709, "c": 7.62}, "sites": [["Hf", "2a", 0.25, 0.25, 0.2202], ["Hf", "4e", 0.25, 0.5325, 0.6521], ["Fe", "4c", 0, 0, 0], ["Ga", "2a", 0.25, 0.25, 0.8652], ["Ga", "2b", 0.25, 0.75, 0.9341], ["Ga", "4e", 0.25, 0.5618, 0.2667], ["Ga", "4f", 0.0104, 0.25, 0.5453]], "relaxed_in": "r²SCAN", "starting_structure": "a guess, made by putting other elements into another crystal's structure, and relaxing or resizing it with learned potentials"}, "values": {"mean_charges_e": {"Hf": 1.38, "Fe": -0.16, "Ga": -0.64}, "charges_of_unlike_sites_e": {"Ga1": -0.34, "Ga2": -0.59, "Ga3": -0.62, "Ga4": -0.82}, "mean_basin_volumes_Å3": {"Hf": 14.8, "Fe": 13.7, "Ga": 17.3}}, "ground_state": {"method": "r²SCAN", "program": "our DFT code", "energy_above_hull_meV_per_atom": 1, "magnetic_order": "antiferromagnetic", "kind_of_order_is_decided_in_this_method": false}, "notes_on_the_results": {"notes": ["The remaining notes are on the crystal's structure and ground state.", "The magnetic order is undecided, since the lowest states are too close to rank with confidence."]}, "run_times": {"this_property": ["Our DFT code, r²SCAN single point with Bader charges (44 atoms, 120 k-points, spin-polarised): 8.9 min on 16 vCPUs (Intel Xeon)."]}}